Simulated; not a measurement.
{"property": "core-level binding energies and their shifts (XPS)", "surface": "α-cristobalite SiO₂(101) with 2.4 OSiMe₃ and 2.4 OH per nm²", "species": "EtCOOH (propionic acid), adsorbed whole. No atom of it is within bonding distance of the surface. It donates 1 hydrogen bond and accepts 1 hydrogen bond.", "structure_from": "r²SCAN+rVV10 in our DFT code relaxed it, after a search with a learned potential. It's the lowest structure found in which the adsorbate stays whole, but the search also met a lower product of a reaction. In that functional it lies at -0.86 eV from the clean slab and the free adsorbate.", "series": ["Core levels after adsorption of the carboxylic acids, RCOOH, on α-cristobalite SiO₂(101) with 2.4 OSiMe₃ and 2.4 OH per nm², changing the group R", "Core levels after adsorption of ethyl compounds, EtX, on α-cristobalite SiO₂(101) with 2.4 OSiMe₃ and 2.4 OH per nm², changing the head group X", "Core levels after adsorption of EtCOOH on the metals, nitrides and oxides that meet in selective deposition, changing the surface"], "slab": "The slab was cut from the bulk crystal, with two sheets of tetrahedra. Its lowest layers are held at the bulk's places, and their cut bonds are capped with H. Its top was annealed with the learned potential PET-MAD-S 1.6, and r²SCAN+rVV10 then chose among several forms. SiMe₃ took the place of H in half of the silanols. Here its cell has 66 O, 36 Si, 54 H and 15 C in all, on 1.63 nm², which makes 0.61 of the added species per nm². The groups are crowded, and this is one of several ways to place them.", "definition": "A binding energy is the energy that takes one electron out of that atom's core shell, with the other electrons relaxed and the nuclei held, as in the main line of an X-ray photoelectron spectrum (XPS). It counts from the clean face's vacuum level, with the substrate's own lines held where they are on the clean face, as spectra are aligned in practice. A measured spectrum counts from the sample's Fermi level, and so lies several eV lower, so it's the distances between the lines here, the substrate's included, that compare with one. A shift is this line less the other, so that a positive one is a higher binding energy. Its initial-state part is the change in the depth of the shell's Kohn–Sham level without a hole, and its final-state part is the rest, which is negative where the hole is better screened. Satellites, multiplets and vibrations are left out.", "method": "Plane-wave PAW DFT in VASP 6.6.1, in r²SCAN, HSE06 and PBEsol, all on that one structure, with a cutoff of 450 eV, real-space projectors, Gaussian smearing of 0.05 eV, the Γ point, and the Coulomb kernel cut off across the vacuum. The PAW files are O, Si_GW, H and C. Each energy is the difference of two self-consistent total energies, with and without the hole (ΔSCF). The hole is spherical and has no spin, and the rest of the core is frozen. The runs have no spin. The electron leaves the slab. Our own classical correction turns the thin slab, with a hole in every cell, into a thick solid with one hole. It treats the hole as a charge in a layered dielectric (after Komsa and Pasquarello, Phys. Rev. Lett. 110, 095505, 2013), whose permittivity is the slab's own answer to a field in r²SCAN. With a hole the bands' fillings are held, with few or no empty bands, so VASP's warnings of too few bands and of their order are expected. The energy is minimised until a step gains under 3 meV, or for at most 16 steps (twice, if those still gain over 30), in PBEsol from the ground state's orbitals, and then in each other functional from the last one's. That aims at the state which grows out of the ground state, though where the hole pulls an empty level down, electrons can drift into it. Charges are Bader's, from critic2, and count the hole's own. They're only a rough guide to a shift, since a hole makes its atom's basin swell, and the border between two atoms of one element moves easily. So a species' gain of Bader electrons overstates what the hole draws from the slab, most of all where its atom is bonded to the surface. A bond here is a distance within about 0.4 Å of the sum of two covalent radii.", "scale": "The calculation gives only differences, so each functional is made to match one measured line of each element, which no shift depends on: O 1s at 539.9 eV in H2O gas (as given by Ozaki et al., 2016); C 1s at 290.84 eV in CH4 gas (as given by Wang and Chong, 2025); Si 2p3/2 at 107.1 eV in SiH4 gas (our estimate from the 107.3 eV that Ozaki et al., 2016 give for Si 2p, which we take for the doublet's centre).", "known_errors": "Our lab check was on OH, water and small molecules on oxides, half of them on TiO₂. r²SCAN missed 14 measured shifts between two lines of one element in one sample by 0.30 eV on average, or 11% of their mean size (HSE06 by 0.31 eV and PBEsol by 0.29 eV), and by 1.1 at most, and had the right sign in 14 of the 14 of 0.2 eV or more. It missed 4 distances between lines of unlike elements by 0.34 eV on average, or 0.16% (HSE06 by 0.26 eV and PBEsol by 0.53 eV), and by 0.5 at most. That met our own marks. It had no case like this one, with such a species on this sort of substrate, so these values' errors may be larger. On the molecules by which we chose the PAW files, r²SCAN's shifts differed on average from those of all-electron PySCF, whose whole core relaxes, by 0.03 eV for O (2%; 8 molecules; 0.05 eV in the final-state part alone), 0.05 eV for C (1%; 10 molecules; 0.03 eV in the final-state part alone) and 0.18 eV for Si (7%; 6 molecules; 0.11 eV in the final-state part alone). In tests on a few insulators and semiconductors, a line moved by 0.03 eV on average and 0.16 at most with the holes twice as far apart, at the same coverage (21 holes, in PBEsol); by 0.03 eV on average and 0.10 at most with a thicker slab (9 holes, in PBEsol); by 0.01 eV on average and 0.08 at most with a finer k-mesh (15 holes, in PBEsol); by 0.03 eV on average and 0.13 at most with a cutoff of 600 eV and exact projectors (9 holes, in r²SCAN). Between our thin slabs of one compound, the distance of the substrate's own lines from each other varies by up to about 0.4 eV (0.7 in SrTiO₃). No shift of a surface species from a free molecule was checked against measurements, and such a one also has the error of the face's vacuum level. The lines are for this coverage, and include the field of the species in the other cells. In three PBEsol tests outside metals, a quarter of the coverage moved a line by 0.14 to 0.37 eV, or 14 to 27% of the species' change to the vacuum level. A line also depends on its structure: bonds 0.02 Å shorter moved one molecule's Hf 4f by 0.22 eV.", "substrate": {"about": "Its own lines are of a hole on one atom near the clean slab's middle, which is only 7 Å under its outermost atoms, moved by their initial-state shifts to the mean of that element's atoms there.", "binding_energy_eV": {"Si 2p3/2": {"r²SCAN": 107.84, "HSE06": 107.87, "PBEsol": 107.58}, "O 1s": {"r²SCAN": 537.27, "HSE06": 537.23, "PBEsol": 537.22}}, "electronic_permittivity_in_the_slab's_middle_in_r²SCAN": 2.2, "change_of_the_vacuum_level_from_the_clean_face's_in_r²SCAN_eV": -0.15}, "lines": [{"line": "O 1s", "atom": "O1", "which_is": "O in EtCOOH (which has no bond to the surface), bonded to C", "atoms_like_it_with_itself": 1, "bond_lengths_ang": {"C": [1.22]}, "hydrogen_bonds": ["accepted from O, 1.74 Å from the H"], "height_over_the_clean_face's_outermost_heavy_atom_ang": -1.7, "binding_energy_eV": {"r²SCAN": 537.02, "HSE06": 536.98, "PBEsol": 537.03}, "shifts": [{"from": "the substrate's own line", "eV": {"r²SCAN": -0.25, "HSE06": -0.24, "PBEsol": -0.19}, "initial-state_part_in_r²SCAN_eV": -0.2, "final-state_part_in_r²SCAN_eV": -0.05}, {"from": "free EtCOOH's O bonded to C", "eV": {"r²SCAN": -1.04, "HSE06": -1.07, "PBEsol": -1.1}, "initial-state_part_in_r²SCAN_eV": 0.08, "final-state_part_in_r²SCAN_eV": -1.12}], "in_r²SCAN": {"bader_charge_without_and_with_the_hole_e": [-1.23, -0.7], "species'_gain_of_bader_electrons_with_the_hole": 0.1, "correction_for_the_hole's_images_already_included_eV": 2.2}}, {"line": "C 1s", "atom": "C2", "which_is": "C in EtCOOH (which has no bond to the surface), bonded to 2 O and C", "atoms_like_it_with_itself": 1, "bond_lengths_ang": {"O": [1.22, 1.33], "C": [1.5]}, "height_over_the_clean_face's_outermost_heavy_atom_ang": -0.8, "doubt": "Its energy was slow to settle, probably as electrons drifted into a level that the hole pulls down. So every functional's value may include some or all of that transfer, and a measured line may be split, or lie higher. ", "binding_energy_eV": {"r²SCAN": 293.96, "HSE06": 294.21, "PBEsol": 293.8}, "shifts": [{"from": "free EtCOOH's C bonded to 2 O and C", "eV": {"r²SCAN": -1.01, "HSE06": -0.99, "PBEsol": -1.07}, "initial-state_part_in_r²SCAN_eV": 0.11, "final-state_part_in_r²SCAN_eV": -1.12}], "in_r²SCAN": {"bader_charge_without_and_with_the_hole_e": [1.61, 0.5], "species'_gain_of_bader_electrons_with_the_hole": 0.12, "correction_for_the_hole's_images_already_included_eV": 2.22}}, {"line": "O 1s", "atom": "O3", "which_is": "O in EtCOOH (which has no bond to the surface), bonded to H and C", "atoms_like_it_with_itself": 1, "bond_lengths_ang": {"H": [0.99], "C": [1.33]}, "hydrogen_bonds": ["donated to O, 1.70 Å from the H"], "height_over_the_clean_face's_outermost_heavy_atom_ang": -0.9, "binding_energy_eV": {"r²SCAN": 538.42, "HSE06": 538.43, "PBEsol": 538.37}, "shifts": [{"from": "the substrate's own line", "eV": {"r²SCAN": 1.15, "HSE06": 1.2, "PBEsol": 1.15}, "initial-state_part_in_r²SCAN_eV": 0.94, "final-state_part_in_r²SCAN_eV": 0.21}, {"from": "free EtCOOH's O bonded to H and C", "eV": {"r²SCAN": -1.59, "HSE06": -1.59, "PBEsol": -1.64}, "initial-state_part_in_r²SCAN_eV": -0.36, "final-state_part_in_r²SCAN_eV": -1.23}], "in_r²SCAN": {"bader_charge_without_and_with_the_hole_e": [-1.27, -0.79], "species'_gain_of_bader_electrons_with_the_hole": 0.11, "correction_for_the_hole's_images_already_included_eV": 2.2}}, {"line": "C 1s", "atom": "C4", "which_is": "C in EtCOOH (which has no bond to the surface), bonded to 2 H and 2 C", "atoms_like_it_with_itself": 1, "bond_lengths_ang": {"H": [1.09, 1.09], "C": [1.5, 1.52]}, "height_over_the_clean_face's_outermost_heavy_atom_ang": 0.7, "binding_energy_eV": {"r²SCAN": 290.44, "HSE06": 290.5, "PBEsol": 290.41}, "shifts": [{"from": "free EtCOOH's C bonded to 2 H and 2 C", "eV": {"r²SCAN": -0.99, "HSE06": -0.98, "PBEsol": -1.05}, "initial-state_part_in_r²SCAN_eV": -0.1, "final-state_part_in_r²SCAN_eV": -0.89}], "in_r²SCAN": {"bader_charge_without_and_with_the_hole_e": [0.03, -1.09], "species'_gain_of_bader_electrons_with_the_hole": 0.08, "correction_for_the_hole's_images_already_included_eV": 2.32}}, {"line": "C 1s", "atom": "C5", "which_is": "C in EtCOOH (which has no bond to the surface), bonded to 3 H and C", "atoms_like_it_with_itself": 1, "bond_lengths_ang": {"H": [1.09, 1.09, 1.09], "C": [1.52]}, "height_over_the_clean_face's_outermost_heavy_atom_ang": 0.8, "binding_energy_eV": {"r²SCAN": 290.01, "HSE06": 290.04, "PBEsol": 289.96}, "shifts": [{"from": "free EtCOOH's C bonded to 3 H and C", "eV": {"r²SCAN": -0.92, "HSE06": -0.92, "PBEsol": -0.99}, "initial-state_part_in_r²SCAN_eV": -0.03, "final-state_part_in_r²SCAN_eV": -0.89}], "in_r²SCAN": {"bader_charge_without_and_with_the_hole_e": [0.05, -1.13], "species'_gain_of_bader_electrons_with_the_hole": 0.07, "correction_for_the_hole's_images_already_included_eV": 2.35}}], "agreement_of_the_functionals": {"shifts_whose_sign_they_agree_on": 7, "shifts_whose_sign_they_disagree_on": 0, "their_mean_span": "0.06 eV, or 6% of the shifts' mean size"}, "clean_face's_top_atoms'_binding_energies_in_r²SCAN_eV": ["C bonded to 3 H and Si, 0.0 Å deep: 289.00", "O bonded to H and Si, 3.3 Å deep: 537.76", "O bonded to 2 Si, 2.7 Å deep: 536.72", "C bonded to 3 H and Si, 0.8 Å deep: 288.84", "C bonded to 3 H and Si, 1.9 Å deep: 288.60"], "structure": {"about": "In Å, with z along the outward normal. The atoms with lines are numbered, and the rest of the species and the slab's nearest atoms follow.", "cell_ang": [[12.857, 0.0, 0.0], [-2.052, 12.692, 0.0], [0.0, 0.0, 23.0]], "atoms": ["O1 0.00 0.00 0.00", "C2 -0.46 0.57 0.98", "O3 -1.33 1.56 0.88", "C4 -0.13 0.22 2.40", "C5 1.00 -0.78 2.53", "H 1.17 -1.03 3.58", "H 0.78 -1.70 1.99", "H 1.92 -0.37 2.12", "H -1.06 -0.17 2.84", "H 0.07 1.15 2.93", "H -1.49 1.75 -0.08", "O -1.81 2.32 -1.65", "H 1.22 -0.66 -1.06", "H -2.11 3.24 -1.61", "H -2.18 -2.14 2.30", "H -1.19 -2.26 0.84", "H 3.60 1.19 1.48", "H 0.70 -4.06 1.45", "H 0.50 3.24 1.70", "H 2.03 2.47 2.13", "H 2.81 0.65 -0.02", "H 3.68 -2.17 1.73", "O 1.98 -1.03 -1.54", "C 3.77 0.87 0.45", "H -2.99 -0.58 -0.73", "H -1.64 4.33 1.57", "C 1.57 3.42 1.85", "H -3.77 -0.22 0.80", "C -2.02 -2.72 1.39", "Si -1.79 1.62 -3.13", "H 0.29 -3.84 -0.26", "O -0.99 0.23 -3.02", "C 4.15 -2.18 0.75", "C 0.75 -4.53 0.46", "H -1.73 -3.72 1.69"]}, "run_times": ["the ground state of a slab in VASP, in PBEsol and then r²SCAN and then HSE06, with its answer to a field (171 atoms): 1,367 s on 16 vCPUs (AMD EPYC).", "a core hole of a slab in VASP, in PBEsol and then r²SCAN and then HSE06, 5 runs (171 atoms): 961 to 1,441 s each on 16 vCPUs (AMD EPYC, Intel Xeon)."]}